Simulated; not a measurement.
{"series": "A free film of a compound in the phase monoclinic (P2₁/c) with (-111) faces, 6 layers of cations thick, at its crystal's own lattice, bare", "what_changes": "the compound", "about": "These values are gathered from the members' own records, and the series may have further members that aren't given here. A pair of members is compared in the methods that have both. The methods disagree on it if two put it in opposite orders, each by more than any stated margin, and it's otherwise too close to tell if one is within that margin. Signs are counted likewise. A percentage is null where the mean size is within the margin. Agreement between methods doesn't show that they're right.", "quantities": [{"quantity": "the mean surface energy of its two faces, in J/m²", "methods_and_checks": ["Single points, in VASP unless another code is named, on r²SCAN+rVV10 structures that the learned potential PET-MAD searched, at 0 K with static nuclei. One-shot HSE06 is HSE06's energy and levels on r²SCAN+rVV10's orbitals, without self-consistency. r²SCAN+rVV10's bare surface energies, as means over Wulff shapes, against 17 measured on oxides, nearly all by calorimetry on powders: 28% off on average (our mark is 25%), and 7 are too large in size; the changes between them are 79% off (mark 50%), and 37 of 49 go the right way. This missed our marks. The measurements disagree too: monoclinic ZrO2 has 3.45 J/m² by its heat of solution (Radha et al., 2009), and 1.93 by that of adsorbing water (Drazin and Castro, 2015). r²SCAN+rVV10's shifts of the outer atoms, against 18 from diffraction on TiO2, Al2O3, MgO and ZnO: 64% off on average (our mark is 40%), and 12 are too large in size; 16 of 18 have the right sign. This missed our marks. A search with twice the effort, from another seed, found a lower form, by over 0.02 J/m², in 0 of 40 bare films that keep their phase. The largest gain was 0.00 J/m², or 0% of their mean surface energy. The records give the forms so found, but a film with no such start may have missed as much."], "members": [{"member": "HfO2", "r²SCAN+rVV10": 1.504, "r²SCAN": 1.262, "PBEsol": 1.178, "LDA": 1.395, "one-shot HSE06": 1.13}, {"member": "ZrO2", "r²SCAN+rVV10": 1.362, "r²SCAN": 1.139, "PBEsol": 1.081, "LDA": 1.293, "one-shot HSE06": 1.041}, {"member": "Hf0.5Zr0.5O2", "r²SCAN+rVV10": 1.429, "r²SCAN": 1.196, "PBEsol": 1.126, "LDA": 1.34, "one-shot HSE06": 1.083}], "agreement": {"margin": 0.02, "all methods": {"on_each_member's_sign": {"agree": 3, "disagree": 0}, "on_each_pair's_order": {"agree": 3, "disagree": 0}}, "r²SCAN against r²SCAN+rVV10": {"on_each_member's_sign": {"agree": 3, "disagree": 0}, "on_each_pair's_order": {"agree": 3, "disagree": 0}, "mean_difference": -0.233, "mean_absolute_difference_as_percent_of_the_mean_size": 16.3, "mean_absolute_difference_in_changes_between_members_as_percent_of_their_mean_size": 13.4}, "PBEsol against r²SCAN+rVV10": {"on_each_member's_sign": {"agree": 3, "disagree": 0}, "on_each_pair's_order": {"agree": 3, "disagree": 0}, "mean_difference": -0.303, "mean_absolute_difference_as_percent_of_the_mean_size": 21.2, "mean_absolute_difference_in_changes_between_members_as_percent_of_their_mean_size": 31.7}, "LDA against r²SCAN+rVV10": {"on_each_member's_sign": {"agree": 3, "disagree": 0}, "on_each_pair's_order": {"agree": 3, "disagree": 0}, "mean_difference": -0.089, "mean_absolute_difference_as_percent_of_the_mean_size": 6.2, "mean_absolute_difference_in_changes_between_members_as_percent_of_their_mean_size": 28.2}, "one-shot HSE06 against r²SCAN+rVV10": {"on_each_member's_sign": {"agree": 3, "disagree": 0}, "on_each_pair's_order": {"agree": 3, "disagree": 0}, "mean_difference": -0.347, "mean_absolute_difference_as_percent_of_the_mean_size": 24.2, "mean_absolute_difference_in_changes_between_members_as_percent_of_their_mean_size": 37.3}}}, {"quantity": "the film's energy over the compound's usual crystal, in meV per cation", "methods_and_checks": ["Single points, in VASP unless another code is named, on r²SCAN+rVV10 structures that the learned potential PET-MAD searched, at 0 K with static nuclei. One-shot HSE06 is HSE06's energy and levels on r²SCAN+rVV10's orbitals, without self-consistency. r²SCAN+rVV10's bare surface energies, as means over Wulff shapes, against 17 measured on oxides, nearly all by calorimetry on powders: 28% off on average (our mark is 25%), and 7 are too large in size; the changes between them are 79% off (mark 50%), and 37 of 49 go the right way. This missed our marks. The measurements disagree too: monoclinic ZrO2 has 3.45 J/m² by its heat of solution (Radha et al., 2009), and 1.93 by that of adsorbing water (Drazin and Castro, 2015). r²SCAN+rVV10's shifts of the outer atoms, against 18 from diffraction on TiO2, Al2O3, MgO and ZnO: 64% off on average (our mark is 40%), and 12 are too large in size; 16 of 18 have the right sign. This missed our marks. A search with twice the effort, from another seed, found a lower form, by over 0.02 J/m², in 0 of 40 bare films that keep their phase. The largest gain was 0.00 J/m², or 0% of their mean surface energy. The records give the forms so found, but a film with no such start may have missed as much."], "members": [{"member": "HfO2", "r²SCAN+rVV10": 340.8, "r²SCAN": 286.0, "PBEsol": 266.8, "LDA": 316.0, "one-shot HSE06": 256.0}, {"member": "ZrO2", "r²SCAN+rVV10": 314.4, "r²SCAN": 262.8, "PBEsol": 249.5, "LDA": 298.5, "one-shot HSE06": 240.3}, {"member": "Hf0.5Zr0.5O2", "r²SCAN+rVV10": 326.7, "r²SCAN": 273.5, "PBEsol": 257.5, "LDA": 306.4, "one-shot HSE06": 247.6}], "agreement": {"margin": 3.0, "all methods": {"on_each_member's_sign": {"agree": 3, "disagree": 0}, "on_each_pair's_order": {"agree": 3, "disagree": 0}}, "r²SCAN against r²SCAN+rVV10": {"on_each_member's_sign": {"agree": 3, "disagree": 0}, "on_each_pair's_order": {"agree": 3, "disagree": 0}, "mean_difference": -53.2, "mean_absolute_difference_as_percent_of_the_mean_size": 16.3, "mean_absolute_difference_in_changes_between_members_as_percent_of_their_mean_size": 12.1}, "PBEsol against r²SCAN+rVV10": {"on_each_member's_sign": {"agree": 3, "disagree": 0}, "on_each_pair's_order": {"agree": 3, "disagree": 0}, "mean_difference": -69.4, "mean_absolute_difference_as_percent_of_the_mean_size": 21.2, "mean_absolute_difference_in_changes_between_members_as_percent_of_their_mean_size": 34.5}, "LDA against r²SCAN+rVV10": {"on_each_member's_sign": {"agree": 3, "disagree": 0}, "on_each_pair's_order": {"agree": 3, "disagree": 0}, "mean_difference": -20.3, "mean_absolute_difference_as_percent_of_the_mean_size": 6.2, "mean_absolute_difference_in_changes_between_members_as_percent_of_their_mean_size": 33.7}, "one-shot HSE06 against r²SCAN+rVV10": {"on_each_member's_sign": {"agree": 3, "disagree": 0}, "on_each_pair's_order": {"agree": 3, "disagree": 0}, "mean_difference": -79.3, "mean_absolute_difference_as_percent_of_the_mean_size": 24.2, "mean_absolute_difference_in_changes_between_members_as_percent_of_their_mean_size": 40.5}}}, {"quantity": "the film's gap, in eV", "methods_and_checks": ["Single points, in VASP unless another code is named, on r²SCAN+rVV10 structures that the learned potential PET-MAD searched, at 0 K with static nuclei. One-shot HSE06 is HSE06's energy and levels on r²SCAN+rVV10's orbitals, without self-consistency. The crystals' ionisation energies in HSE06, one-shot or self-consistent, against 9 from photoemission on oxides and GaN: 7% off on average (our mark is 10%), and 3 are too large in size; the changes between them are 71% off (mark 50%), and 24 of 27 go the right way. This missed our marks. A search with twice the effort, from another seed, found a lower form, by over 0.02 J/m², in 0 of 40 bare films that keep their phase. The largest gain was 0.00 J/m², or 0% of their mean surface energy. The records give the forms so found, but a film with no such start may have missed as much. One-shot gaps are wider than self-consistent ones by 10% in TiO2, 32% in CeO2, and within 5% of them in our other compounds that had both."], "members": [{"member": "HfO2", "r²SCAN+rVV10": 4.19, "one-shot HSE06": 5.41}, {"member": "ZrO2", "r²SCAN+rVV10": 3.89, "one-shot HSE06": 5.08}, {"member": "Hf0.5Zr0.5O2", "r²SCAN+rVV10": 3.95, "one-shot HSE06": 5.15}], "agreement": {"margin": 0.05, "one-shot HSE06 against r²SCAN+rVV10": {"on_each_member's_sign": {"agree": 3, "disagree": 0}, "on_each_pair's_order": {"agree": 3, "disagree": 0}, "mean_difference": 1.2, "mean_absolute_difference_as_percent_of_the_mean_size": 30.0, "mean_absolute_difference_in_changes_between_members_as_percent_of_their_mean_size": 10.0}}}, {"quantity": "the crystal's ionisation energy through the film's faces, as their mean, in eV", "methods_and_checks": ["Single points, in VASP unless another code is named, on r²SCAN+rVV10 structures that the learned potential PET-MAD searched, at 0 K with static nuclei. One-shot HSE06 is HSE06's energy and levels on r²SCAN+rVV10's orbitals, without self-consistency. The crystals' ionisation energies in HSE06, one-shot or self-consistent, against 9 from photoemission on oxides and GaN: 7% off on average (our mark is 10%), and 3 are too large in size; the changes between them are 71% off (mark 50%), and 24 of 27 go the right way. This missed our marks. A search with twice the effort, from another seed, found a lower form, by over 0.02 J/m², in 0 of 40 bare films that keep their phase. The largest gain was 0.00 J/m², or 0% of their mean surface energy. The records give the forms so found, but a film with no such start may have missed as much. One-shot gaps are wider than self-consistent ones by 10% in TiO2, 32% in CeO2, and within 5% of them in our other compounds that had both."], "members": [{"member": "HfO2", "r²SCAN+rVV10": 7.29, "one-shot HSE06": 8.02}, {"member": "ZrO2", "r²SCAN+rVV10": 7.16, "one-shot HSE06": 7.89}, {"member": "Hf0.5Zr0.5O2", "r²SCAN+rVV10": 7.21, "one-shot HSE06": 7.94}], "agreement": {"margin": 0.05, "one-shot HSE06 against r²SCAN+rVV10": {"on_each_member's_sign": {"agree": 3, "disagree": 0}, "on_each_pair's_order": {"agree": 2, "disagree": 0, "too_close_to_tell": 1}, "mean_difference": 0.73, "mean_absolute_difference_as_percent_of_the_mean_size": 10.1, "mean_absolute_difference_in_changes_between_members_as_percent_of_their_mean_size": 0.0}}}, {"quantity": "the mean surface stress, in N/m", "methods_and_checks": ["Single points, in VASP unless another code is named, on r²SCAN+rVV10 structures that the learned potential PET-MAD searched, at 0 K with static nuclei. One-shot HSE06 is HSE06's energy and levels on r²SCAN+rVV10's orbitals, without self-consistency. It hasn't been checked against measurements. A search with twice the effort, from another seed, found a lower form, by over 0.02 J/m², in 0 of 40 bare films that keep their phase. The largest gain was 0.00 J/m², or 0% of their mean surface energy. The records give the forms so found, but a film with no such start may have missed as much."], "members": [{"member": "HfO2", "r²SCAN+rVV10": 3.15}, {"member": "ZrO2", "r²SCAN+rVV10": 2.9}, {"member": "Hf0.5Zr0.5O2", "r²SCAN+rVV10": 2.99}]}]}